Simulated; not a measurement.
{"formula": "Y3BiRu4O14", "space_group": "R-3m", "property": "Mössbauer parameters", "of": {"nucleus": "99Ru"}, "method": {"name": "r²SCAN", "program": "dft", "known_error": "In our tests its isomer shifts missed 11 measured ones by 0.06 mm/s on average, of a range of 1.9."}, "notes": ["The parameters are for atoms at rest. Velocities are for the γ ray of 89.4 keV. The coupling is eQVzz, for the excited level's tabulated quadrupole moment Q of +231 mb (Stone, IAEA, INDC(NDS)-0833, 2021). A site's number counts its element's sites in the structure's order.", "The hyperfine field rests on the calculated magnetic order, leaves out its orbital and dipolar parts, which can be as large, and isn't given as a value. In our tests on two oxides, with parallel spins, it was 0.9 and 2.9 times the measured one.", "The isomer shift is against Ru metal, from the density at the nucleus by a straight line that is fitted to the measured shifts of 11 sites. Four of those are complex ions, which we calculated in salts of our own choice. We haven't compared this nucleus's calculated couplings with measured ones.", "Spin–orbit coupling is left out, which can move the gradients at and beside Bi. In our tests it moved some heavy elements' by next to nothing, and Bi's in Bi₂Se₃ by over half.", "The gradients are those of the magnetic state, whose order, uneven filling of the orbitals or slight distortion can give a site a gradient or an asymmetry that the structure's symmetry forbids.", "The gradient at Ru depends on how its open d shell is filled, which spin–orbit coupling, left out here, can change. In our tests on four salts of Fe with nearly degenerate d orbitals, the splittings were mostly 1.6 to 3 times too large.", "A range runs over a site's atoms, which the magnetic state makes differ.", "The remaining notes are on the crystal's structure and ground state.", "The magnetic orders were compared without spin–orbit coupling, which is strong on Ru, and can change which is lowest.", "r²SCAN can choose the wrong magnetic order, or give one to a crystal that really has none."], "caution": "The crystal's structure or ground state is in some doubt; see the notes after the results.", "values": {"sites": {"Ru1": {"isomer_shift_mm_per_s": -0.26, "quadrupole_coupling_mm_per_s": -1.24, "Vzz_1e21_V_per_m2": -16.0, "asymmetry": 0.05, "Vzz_axis": "along c", "contact_hyperfine_field_T": null}, "Ru2": {"isomer_shift_mm_per_s": -0.27, "quadrupole_coupling_mm_per_s": -1.2, "Vzz_1e21_V_per_m2": -15.4, "asymmetry": {"from": 0.18, "to": 0.2}, "Vzz_axis": "at 59° to its shortest bond (to O)", "contact_hyperfine_field_T": null}}, "mean_isomer_shift_mm_per_s": -0.27}, "structure": {"cell": {"a": 7.222, "c": 17.611}, "sites": [["Y", "9d", 0.5, 0, 0.5], ["Bi", "3a", 0, 0, 0], ["Ru", "3b", 0, 0, 0.5], ["Ru", "9e", 0.5, 0, 0], ["O", "6c", 0, 0, 0.129], ["O", "18h", 0.1377, 0.8623, 0.6956], ["O", "18h", 0.1402, 0.8598, 0.4453]], "relaxed_in": "r²SCAN", "starting_structure": "a calculated one from the Materials Project"}, "ground_state": {"method": "r²SCAN", "program": "dft", "energy_above_hull_meV_per_atom": 4, "magnetic_order": "antiferromagnetic"}, "notes_on_the_results": {"notes": ["At Ru1 the calculation gives a contact hyperfine field of size 39.6 T.", "At Ru2 the calculation gives a contact hyperfine field of size 37.2 T.", "By Löwdin's projections, Ru1's d orbitals hold 6.16 electrons, and dxy + dx²−y² − (dxz + dyz)/2 − dz² is −0.69, with z along the axis of Vzz; Ru2's d orbitals hold 6.18 electrons, and dxy + dx²−y² − (dxz + dyz)/2 − dz² is −0.65, with z along the axis of Vzz. These counts move charge from anions to cations, so they compare only between sites with like neighbours, and to about 0.03 electron. A positive imbalance makes Vzz more positive, but uneven p orbitals, which aren't counted, often outweigh it.", "The remaining notes are on the crystal's structure and ground state.", "One compound that might be among its lowest competing phases, Bi₁₅Ru₁₆O₅₅ (from the Materials Project, space group Cm, with 172 atoms in its primitive cell), went uncalculated, so the energy above the hull may be too low.", "In its magnetic order, a distortion shifts atoms by up to 0.06 Å, which is averaged out in the structure that is given.", "The ground state's band edges weren't searched for again with spin–orbit coupling, so its gap with that may be too wide.", "Without a U, the gap in r²SCAN of a compound with moments on an open d shell can be several times too narrow."]}, "run_times": {"this_property": ["r²SCAN single point with electric field gradients (44 atoms, 216 k-points, spin-polarised): 6.8 min on 16 vCPUs (AMD EPYC).", "r²SCAN single point (44 atoms, 216 k-points, spin-polarised): 8.0 min on 16 vCPUs (AMD EPYC).", "Together these used 4.0 vCPU-hours."]}}